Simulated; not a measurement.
{"formula": "Y2IrAu3Al4", "space_group": "P-4m2", "property": "Mössbauer parameters", "of": {"nucleus": "193Ir"}, "method": {"name": "r²SCAN", "program": "dft", "known_error": "These runs use's own PAW data, which differ from the ground state's."}, "notes": ["Spin–orbit coupling is left out, which can move the gradients at and beside Ir and Au. In our tests it moved some heavy elements' by next to nothing, and Bi's in Bi₂Se₃ by over half."], "structure": {"cell": {"a": 4.22, "c": 10.61}, "sites": [["Y", "2g", 0, 0.5, 0.2455], ["Ir", "1a", 0, 0, 0], ["Au", "1b", 0.5, 0.5, 0], ["Au", "2g", 0, 0.5, 0.639], ["Al", "1c", 0.5, 0.5, 0.5], ["Al", "1d", 0, 0, 0.5], ["Al", "2g", 0, 0.5, 0.8723]], "relaxed_in": "r²SCAN", "starting_structure": "a calculated one from the Alexandria database"}, "values": {"sites": {"Ir": {"isomer_shift_mm_per_s": 0.18, "quadrupole_splitting_mm_per_s": -2.47, "Vzz_1e21_V_per_m2": -16.0, "asymmetry": 0, "Vzz_axis": "along c"}}}, "ground_state": {"method": "r²SCAN", "program": "dft", "energy_above_hull_meV_per_atom": 69, "magnetic_order": "none"}, "notes_on_the_results": {"notes": ["The parameters are for atoms at rest. Velocities are for the γ ray of 73 keV. The splitting has the sign of eQVzz, for the ground level's tabulated quadrupole moment Q of +751 mb (Stone, IAEA, INDC(NDS)-0833, 2021).", "By Löwdin's projections in the DFT code, Ir's d orbitals hold 8.22 electrons, and dxy + dx²−y² − (dxz + dyz)/2 − dz² is −0.11, with z along the axis of Vzz. These counts move charge from anions to cations, so they compare only between sites with like neighbours, and to about 0.03 electron. A positive imbalance makes Vzz more positive, but uneven p orbitals, which aren't counted, often outweigh it.", "The isomer shift is against Ir metal, from the density at the nucleus by a straight line that is fitted to the measured shifts of 7 sites. So few sites make the known error itself unsure, and five of them are complex ions, which we calculated in salts of our own choice."]}, "run_times": {"this_property": ["r²SCAN single point with electric field gradients (10 atoms, 2,250 k-points): 2.5 min on 4 vCPUs (Intel Xeon).", "r²SCAN single point with electric field gradients on a coarser k-mesh as a check (10 atoms, 968 k-points): 53 s on 4 vCPUs (Intel Xeon).", "r²SCAN single point (10 atoms, 486 k-points): 25 s on 4 vCPUs (Intel Xeon).", "Together these used 15 vCPU-minutes."]}}